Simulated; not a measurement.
{"formula": "LaNiPt2", "space_group": "R-3m", "property": "Bader charges", "method": {"name": "r²SCAN, with Bader's analysis of the density", "program": "our DFT code", "known_error": "In our tests on over 100 crystals, our DFT code's and VASP's mean charges of an element differed by 0.01 e in the median, and by about 0.3 e at most, in perchlorates, where our DFT code's match a calculation with all the electrons."}, "notes": ["Sites are numbered by element in the order of the structure's list, and are given only where an element's atoms differ by 0.05 e or more.", "A Bader charge is not an oxidation state: in a salt it's usually smaller, and in an alloy it also counts how the atoms share the space.", "Our own script averages the atoms' charges, and gives any maximum of the density on a bond between two like atoms of a non-metal or metalloid to those atoms.", "Electrons between the atoms, as in an electride, count as an atom's unless the density has a maximum there.", "The values leave out spin–orbit coupling.", "The remaining notes are on the crystal's structure and ground state.", "r²SCAN can give a metal moments that are too large, or that the real one lacks, and can choose the wrong order."], "structure": {"cell": {"a": 5.45, "c": 25.197}, "sites": [["La", "3a", 0, 0, 0], ["La", "6c", 0, 0, 0.1403], ["Ni", "3b", 0, 0, 0.5], ["Ni", "6c", 0, 0, 0.3329], ["Pt", "18h", 0.1667, 0.8333, 0.2523]], "relaxed_in": "r²SCAN", "starting_structure": "a calculated one from the Open Quantum Materials Database"}, "values": {"mean_charges_e": {"La": 1.55, "Ni": 0.07, "Pt": -0.81}, "charges_of_unlike_sites_e": {"La1": 1.64, "La2": 1.51, "Ni1": -0.07, "Ni2": 0.13}, "mean_basin_volumes_Å3": {"La": 19.6, "Ni": 12.6, "Pt": 19.9}}, "ground_state": {"method": "r²SCAN", "program": "our DFT code", "energy_above_hull_meV_per_atom": 34, "magnetic_order": "ferromagnetic"}, "run_times": {"this_property": ["Our DFT code, r²SCAN single point with Bader charges (12 atoms, 512 k-points, spin-polarised): 62 s on 16 vCPUs (AMD EPYC)."]}}